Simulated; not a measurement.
{"formula": "Ca3Sc2Bi4", "space_group": "C2/m", "property": "optical response and colour of a metal", "method": {"name": "r²SCAN+rVV10", "program": "dft", "known_error": "In our tests on 21 metals, its reflectance near 633 nm missed the measured one by 4 percentage points in the median, but by 19 to 28 in copper, TiN and AuAl₂, and in an earlier test by 38 in VN."}, "notes": ["The spectrum is that of independent particles, without local fields or spin–orbit coupling. The free electrons' damping isn't calculated, but taken as 0.1 eV. The transitions between bands are smeared by 0.1 eV, and their lifetimes, which would smooth peaks and dips, are left out.", "A reflectance is a flat surface's at normal incidence, and the colour is that of its mirror reflection in daylight. They and ε are means over polarisations. The film is free-standing and has that mean ε, and the sunlight is AM1.5G. The sphere is far smaller than the wavelength, and a value for a range is a mean over photon energy. The dip is the lowest clear local minimum from 390 to 750 nm, and its place is only rough."], "caution": "Some of these results are doubtful; see the notes after them.", "values": {"unscreened_plasma_energy_of_free_electrons_eV": null, "polarisation_of_plasmon_and_onset": "none, as they are those of the mean ε", "lowest_plasmon_eV": null, "interband_onset_eV": null, "reflectance_percent": {"450 nm": 41, "550 nm": 43, "633 nm": 45, "650 nm": 45}, "permittivity_at_633_nm": {"ε1": 8.3, "ε2": 15}, "dip_in_reflectance": {"wavelength_nm": 420, "reflectance_percent": 40}, "interband_ε2": {"0.5 eV": 2.8, "0.75 eV": 3.4, "1 eV": 8.0, "1.25 eV": 13, "1.5 eV": 16, "2 eV": 15, "3 eV": 12, "5 eV": 8.7}, "colour_CIELAB": {"L*": 71, "a*": 1, "b*": 3, "C*": 3}, "sunlight_absorbed_by_an_opaque_piece_percent": 57, "daylight_through_a_10_nm_film_percent": 31, "width_of_hyperbolic_range_eV": 0.0, "absorption_of_a_small_sphere_in_water_um2_per_um3": {"400 to 700 nm": 13, "700 to 1350 nm": 3.1}, "mean_interband_ε2_from_800_to_2500_nm": 8.9}, "structure": {"cell": {"a": 14.603, "b": 4.839, "c": 10.233, "beta": 130.46}, "sites": [["Ca", "2a", 0, 0, 0], ["Ca", "4i", 0.3516, 0, 0.2665], ["Sc", "4i", 0.3591, 0, 0.6827], ["Bi", "4i", 0.0855, 0, 0.4137], ["Bi", "4i", 0.3401, 0, 0.9486]], "relaxed_in": "r²SCAN+rVV10", "starting_structure": "a calculated one from the Alexandria database"}, "ground_state": {"method": "r²SCAN+rVV10", "program": "dft", "energy_above_hull_meV_per_atom": 113, "magnetic_order": "none"}, "notes_on_the_results": {"notes": ["In this method it is a semimetal, whose few free carriers depend on how the Fermi level is smeared. Their plasma energy comes out about 0.8 eV (1.0 at 65° from a, 0.8 at 24° from c and 0.7 along b), which is too rough to count as a value, and the plasmon gets none either.", "Up to 8 eV, the mean ε₂ of the transitions between bands has a local peak of 16 at 1.8 eV. It is already over 1 at 0.3 eV, the lowest energy that is looked at, so no onset is given.", "At 633 nm, depending on the polarisation, the reflectance runs from 41 to 49%, a contrast of 8 points.", "The absorption of a small sphere of it in water has no strong, clear peak between 0.5 and 5 eV, but rises to 62 μm² per μm³ by 5 eV. The sphere's plasmon needs ε₁ near −3.5 and a small ε₂.", "From 4.19 eV to 4.55 eV, ε₁ is negative for one polarisation and positive for another. But to count as hyperbolic it has to be larger in size than ε₂ in both, and no such range is 0.05 eV wide. Within that stretch it comes nearest at 4.40 eV, where ε is −1.2 + 9.6i perpendicular to the bc plane and 1.2 + 10i along b."]}, "run_times": {"this_property": ["r²SCAN+rVV10 single point with independent-particle optics (9 atoms, 225 k-points, 156 bands, k·p interpolation between the k-points): 1.8 min on 16 vCPUs (Intel Xeon)."]}}